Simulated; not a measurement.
{"material": "ZrCu₅ on Si(111)", "family": "metallic compounds on silicon and germanium", "design": {"semiconductor": "Si", "face": "(111)", "contact": "ZrCu5"}, "name": "ZrCu₅ on Si(111)", "semiconductor": "Si", "semiconductor_face": "(111)", "contact": "ZrCu5", "contact_structure": "relaxed from COD 1524372", "contact_space_group": "F-43m", "spin": "none, so any magnetic order is left out", "terminating_element": null, "segregated_element": null, "method": "Periodic cells of alternating semiconductor and contact, each with two interfaces and its own orientation of the contact, which takes the strain. The learned potential PET-MAD chose each cell's endings and arrangement. Our DFT code then relaxed all but the semiconductor's middle in r²SCAN (PAW, 480 eV). A barrier joins r²SCAN's Fermi level to the bulk's HSE06 band edges through the electrostatic potential in that middle, with spin–orbit coupling in the valence edge. It and the interface energy are means of the cell's two interfaces. The interface energy is against the bulk semiconductor and the strained contact, whose strain energy is the learned potential's, at the chemical potentials given, and against the pure element for any added atoms. A relaxation has settled once its forces are under 0.12 eV/Å and the next step promises under 0.03 eV, or once they are under 0.35 eV/Å and two steps have gained under 0.03 eV.", "check_against_measurements": {"summary": "This method failed its comparison with measurements on such contacts. Against published barriers of 12 compound contacts on Si and Ge, half of them sputtered nitrides and most with one reading, it was 0.30 eV off (root mean square). The difference between two contacts was 0.36 eV off, which is worse than the 0.26 eV of predicting none, and had the right sign in only 7 of 18 pairs that differ by 0.2 eV or more. Three of the nitrides, including the worst miss, had an amorphous layer at the interface, which the calculation lacks, but it fails without them too. SiGe and interface energies are unchecked. So these values are this method's, and aren't known to be a real contact's.", "properties": {}}, "notes": ["every interface is clean and at 0 K; the search lets the outer 3 to 4 Å of each crystal mix, which for a reactive metal can take up most or all of the contact, as that may be only 11 Å thick", "the search is short and can miss the lowest arrangement, and the barriers have no image lowering or band bending", "the k-mesh is shifted to leave out the zone's centre, so states at a band's very edge aren't sampled; a negative barrier means that the Fermi level lies in the band, and its size is rough", "VASP supplied the band edges' small steps from the k-mesh to the true extrema, and the spin–orbit shift"], "caution": "Some of these results are doubtful; see the notes after them.", "electron_barrier_eV": 0.37, "hole_barrier_eV": 0.74, "hse06_band_gap_eV": 1.12, "interface_energy_J_per_m2": 0.28, "values_are": "means over the cells", "cells_without_a_result": 0, "barrier_standard_error_eV": 0.08, "barrier_standard_error_is": "from the 0.14 eV by which such a contact's cells usually scatter", "chemical_potentials_against_the_elements_eV": {"Si": 0.0, "Zr": -0.41, "Cu": -0.08}, "cells": [{"contact_face": "(100)", "contact_strains_percent": [1.5, -2.4], "area_angstrom2": 115.3, "formula": "Cu101Si134Zr27", "electron_barrier_eV": 0.38, "hole_barrier_eV": 0.74, "interface_energy_J_per_m2": 0.43, "rough_electron_barriers_at_the_semiconductors_upper_and_lower_faces_from_the_field_in_its_middle_eV": [0.5, 0.26], "depth_of_the_deepest_atom_whose_bonding_differs_from_the_bulks_angstrom": 3.9, "k_mesh": [4, 2, 1], "largest_force_eV_per_angstrom": 0.054, "relaxation_settled": true, "thickest_mixed_layer_angstrom": 2.1, "contact_atoms": 128, "contact_atoms_over_3.6_angstrom_from_the_semiconductors": 75, "structure_from_the_learned_potential": {"lattice_angstrom": [[0.0, 6.662, 0.0], [-17.309, -3.331, 0.0], [5.603, 3.588, 37.838]], "species": ["Cu", "Cu", "Cu", "Cu", "Cu", "Cu", "Cu", "Cu", "Cu", "Cu", "Cu", "Cu", "Cu", "Cu", "Cu", "Cu", "Cu", "Cu", "Cu", "Cu", "Cu", "Si", "Si", "Cu", "Si", "Cu", "Si", "Si", "Si", "Zr", "Zr", "Si", "Zr", "Zr", "Si", "Zr", "Si", "Cu", "Cu", "Cu", "Zr", "Si", "Si", "Si", "Si", "Si", "Si", "Si", "Si", "Si", "Si", "Si", "Si", "Si", "Si", "Si", "Si", "Si", "Si", "Si", "Si", "Si", "Si", "Si", "Si", "Si", "Si", "Si", "Si", "Si", "Si", "Si", "Si", "Si", "Si", "Si", "Si", "Si", "Si", "Si", "Si", "Si", "Si", "Si", "Si", "Si", "Si", "Si", "Si", "Si", "Si", "Si", "Si", "Si", "Si", "Si", "Si", "Si", "Si", "Si", "Si", "Si", "Si", "Si", "Si", "Si", "Si", "Si", "Si", "Si", "Si", "Si", "Si", "Si", "Si", "Si", "Si", "Si", "Si", "Si", "Si", "Si", "Si", "Si", "Si", "Si", "Si", "Si", "Si", "Si", "Si", "Si", "Si", "Si", "Si", "Si", "Si", "Si", "Si", "Si", "Si", "Si", "Si", "Si", "Si", "Si", "Si", "Si", "Si", "Si", "Si", "Si", "Si", "Si", "Si", "Si", "Zr", "Si", "Si", "Si", "Si", "Si", "Si", "Si", "Si", "Si", "Si", "Zr", "Zr", "Zr", "Zr", "Zr", "Cu", "Cu", "Cu", "Cu", "Cu", "Cu", "Cu", "Cu", "Cu", "Cu", "Cu", "Cu", "Cu", "Cu", "Cu", "Cu", "Cu", "Cu", "Cu", "Cu", "Cu", "Cu", "Cu", "Cu", "Cu", "Zr", "Zr", "Zr", "Zr", "Zr", "Cu", "Cu", "Cu", "Cu", "Cu", "Cu", "Cu", "Cu", "Cu", "Cu", "Cu", "Cu", "Cu", "Cu", "Cu", "Cu", "Cu", "Cu", "Cu", "Cu", "Cu", "Cu", "Cu", "Cu", "Cu", "Zr", "Zr", "Zr", "Zr", "Zr", "Cu", "Cu", "Cu", "Cu", "Cu", "Cu", "Cu", "Cu", "Cu", "Cu", "Cu", "Cu", "Cu", "Cu", "Cu", "Cu", "Cu", "Cu", "Cu", "Cu", "Cu", "Cu", "Cu", "Cu", "Cu", "Zr", "Zr", "Zr", "Zr", "Zr"], "cartesian_positions_angstrom": [[-15.724, 2.538, -14.113], [-1.85, 2.72, -14.398], [-9.04, 2.513, -14.023], [-12.488, -0.824, -13.794], [-5.469, -0.829, -14.01], [-7.204, 4.186, -13.964], [-10.766, 0.887, -13.863], [-3.728, 1.016, -13.909], [-0.076, 4.161, -13.524], [-14.062, -2.541, -13.271], [-1.411, 0.525, -13.396], [-11.43, 3.324, -13.175], [-4.659, 3.371, -13.364], [-8.089, 0.014, -13.143], [-15.003, -0.041, -13.107], [-9.021, 4.254, -12.36], [-7.414, 2.394, -12.332], [-3.702, -0.965, -12.354], [-5.549, 0.88, -12.365], [-10.716, -0.796, -12.148], [-12.638, 1.076, -12.1], [0.235, 2.19, -12.125], [-14.773, 2.152, -11.973], [-16.833, -3.464, -12.066], [-1.515, 5.314, -12.1], [-2.076, 3.028, -12.104], [-12.667, 3.349, -11.001], [-4.13, 2.451, -11.105], [-8.44, -0.668, -10.775], [-10.148, 1.627, -11.117], [-6.013, 4.605, -11.165], [-12.341, -0.636, -10.454], [-15.179, -2.265, -10.251], [-17.169, 0.976, -10.3], [-8.324, 3.476, -10.3], [-1.655, 0.914, -10.351], [-4.311, 0.056, -10.414], [-10.564, -2.341, -10.3], [-14.488, 0.312, -10.544], [-2.911, 4.507, -10.255], [-6.721, 1.321, -10.049], [-17.193, -3.401, -8.403], [-13.387, 3.284, -8.395], [-1.855, 3.312, -8.445], [-5.777, 3.44, -8.41], [-11.609, -0.018, -8.273], [-15.315, -0.019, -8.35], [-9.633, 3.3, -8.229], [-7.8, -0.126, -8.159], [-3.78, -0.02, -8.141], [-9.676, 1.071, -7.46], [-15.314, -2.255, -7.467], [-13.475, 1.127, -7.448], [-11.564, 4.451, -7.462], [-3.793, 4.365, -7.498], [-5.744, 1.151, -7.447], [-1.797, 1.108, -7.49], [0.045, 4.385, -7.467], [-7.684, 4.358, -7.392], [-7.693, 4.442, -5.104], [-3.846, 4.442, -5.104], [-5.77, 1.11, -5.104], [0.0, 4.442, -5.104], [-1.923, 1.11, -5.104], [-13.462, 1.11, -5.104], [-15.386, -2.221, -5.104], [-9.616, 1.11, -5.104], [-11.539, 4.442, -5.104], [-5.77, 5.552, -4.318], [-1.923, 5.552, -4.318], [-3.846, 2.221, -4.318], [-15.386, 2.221, -4.318], [0.0, 2.221, -4.318], [-11.539, 2.221, -4.318], [-13.462, -1.11, -4.318], [-7.693, 2.221, -4.318], [-9.616, -1.11, -4.318], [-5.77, 5.552, -1.963], [-1.923, 5.552, -1.963], [-3.846, 2.221, -1.963], [-15.386, 2.221, -1.963], [0.0, 2.221, -1.963], [-11.539, 2.221, -1.963], [-13.462, -1.11, -1.963], [-7.693, 2.221, -1.963], [-9.616, -1.11, -1.963], [-3.846, 0.0, -1.178], [0.0, 6.662, -1.178], [-1.923, 3.331, -1.178], [-13.462, 3.331, -1.178], [-15.386, 0.0, -1.178], [-9.616, 3.331, -1.178], [-11.539, 0.0, -1.178], [-5.77, 3.331, -1.178], [-7.693, 0.0, -1.178], [-3.846, 0.0, 1.178], [0.0, 6.662, 1.178], [-1.923, 3.331, 1.178], [-13.462, 3.331, 1.178], [-15.386, 0.0, 1.178], [-9.616, 3.331, 1.178], [-11.539, 0.0, 1.178], [-5.77, 3.331, 1.178], [-7.693, 0.0, 1.178], [-1.923, 1.11, 1.963], [-15.386, -2.221, 1.963], [0.0, 4.442, 1.963], [-11.539, 4.442, 1.963], [-13.462, 1.11, 1.963], [-7.693, 4.442, 1.963], [-9.616, 1.11, 1.963], [-3.846, 4.442, 1.963], [-5.77, 1.11, 1.963], [-1.923, 1.11, 4.318], [-15.386, -2.221, 4.318], [0.0, 4.442, 4.318], [-11.539, 4.442, 4.318], [-13.462, 1.11, 4.318], [-7.693, 4.442, 4.318], [-9.616, 1.11, 4.318], [-3.846, 4.442, 4.318], [-5.77, 1.11, 4.318], [0.0, 2.221, 5.104], [-13.462, -1.11, 5.104], [-15.386, 2.221, 5.104], [-9.616, -1.11, 5.104], [-11.539, 2.221, 5.104], [-5.77, 5.552, 5.104], [-7.693, 2.221, 5.104], [-1.923, 5.552, 5.104], [-3.846, 2.221, 5.104], [-3.874, 2.182, 7.407], [-0.008, 2.202, 7.42], [-1.935, 5.436, 7.434], [-5.825, 5.505, 7.454], [-13.458, -1.064, 7.478], [-15.367, 2.213, 7.484], [-9.602, -1.131, 7.49], [-11.476, 2.296, 7.51], [-7.696, 2.275, 7.529], [-3.87, -0.075, 8.062], [-0.036, 6.632, 8.109], [-11.489, 0.055, 8.213], [-7.712, 0.041, 8.236], [-15.432, -0.012, 8.264], [-13.445, 3.38, 8.264], [-1.95, 3.173, 8.266], [-5.72, 3.32, 8.329], [-9.572, 3.374, 8.501], [-0.518, 0.072, 10.384], [-3.697, 0.074, 10.355], [-2.191, 1.845, 10.537], [-11.388, 0.322, 10.542], [-13.554, 3.746, 10.6], [-7.6, 0.049, 10.588], [-15.621, -0.158, 10.619], [-2.281, 4.438, 10.686], [-5.174, 3.358, 10.677], [-9.44, 3.53, 11.051], [-13.423, -0.538, 11.349], [-5.53, 1.026, 11.316], [-15.787, -2.665, 11.4], [-7.045, 4.639, 11.525], [-11.982, 2.332, 11.608], [-17.078, 1.389, 11.684], [-9.486, 0.203, 12.148], [-2.036, 0.009, 12.479], [-0.407, 2.197, 12.531], [-11.426, -1.785, 12.538], [-7.495, 2.178, 12.594], [-14.609, 1.804, 12.745], [-4.404, 5.235, 12.739], [-10.111, 2.452, 13.233], [-3.208, 2.644, 13.278], [-8.791, 4.628, 13.303], [-1.672, 4.538, 13.464], [-6.891, -0.617, 13.501], [-17.176, 2.755, 13.606], [-12.045, 1.121, 13.597], [-5.071, 1.183, 13.598], [-13.747, -0.663, 13.628], [-15.406, -2.247, 13.641], [-9.448, 0.233, 14.501], [-16.288, 0.243, 14.642], [-13.006, 3.559, 14.634], [-5.932, 3.565, 14.624], [-2.629, 0.275, 14.671], [-10.373, 4.323, 15.143], [-1.611, 2.777, 15.194], [-8.55, 2.778, 15.154], [-3.412, 4.385, 15.233], [-6.871, 1.098, 15.236], [-11.996, -0.624, 15.27], [-17.223, -2.214, 15.303], [-5.148, -0.596, 15.292], [-15.486, 2.718, 15.351], [-13.761, 1.059, 15.344], [-14.624, -1.432, 16.194], [-11.146, 1.897, 16.134], [-4.272, 1.949, 16.152], [-0.798, 5.25, 16.18], [-7.736, -1.434, 16.105], [-10.267, -0.659, 16.956], [-6.888, 2.736, 16.995], [-17.259, -0.592, 17.024], [-13.74, 2.701, 17.041], [-3.407, -0.613, 17.003], [-11.998, -2.268, 16.996], [-8.588, 1.098, 16.959], [-1.702, 1.133, 16.982], [-15.51, 1.09, 17.046], [-5.137, 4.431, 17.016], [-12.856, 0.232, 17.863], [-9.426, 3.558, 17.842], [-2.544, 3.594, 17.861], [-16.391, -3.078, 17.871], [-6.015, 0.249, 17.839], [-11.994, 2.715, 18.731], [-8.57, -0.62, 18.71], [-1.677, 6.084, 18.714], [-15.498, -0.6, 18.73], [-5.145, 2.73, 18.73], [-10.289, 1.067, 18.692], [-6.864, 4.424, 18.74], [-17.257, 1.091, 18.736], [-13.736, -2.246, 18.717], [-3.424, 1.092, 18.734], [-14.63, 1.909, 19.553], [-11.132, -1.436, 19.583], [-4.285, 5.256, 19.593], [-0.816, 1.923, 19.584], [-7.719, 1.904, 19.609], [-10.26, 2.692, 20.44], [-6.893, -0.574, 20.466], [-17.257, 2.748, 20.401], [-13.729, -0.622, 20.405], [-3.411, 2.739, 20.432], [-11.988, 1.044, 20.426], [-8.559, 4.397, 20.493], [-1.695, 4.446, 20.424], [-15.496, -2.236, 20.392], [-5.165, 1.116, 20.464], [-12.853, 3.576, 21.138], [-9.413, 0.211, 21.251], [-2.558, 0.273, 21.285], [-16.383, 0.26, 21.228], [-6.026, 3.596, 21.302], [-12.043, -0.651, 22.246], [-8.572, 2.685, 22.307], [-1.663, 2.762, 22.156], [-15.521, 2.75, 22.09], [-5.159, -0.604, 22.153], [-10.334, 4.372, 22.177], [-6.883, 1.089, 22.309], [-17.226, -2.2, 22.104], [-13.777, 1.102, 22.051], [-3.427, 4.426, 22.163], [-14.613, -1.315, 22.962], [-11.061, 1.896, 22.966], [-4.285, 1.962, 22.995], [-0.806, 5.266, 22.967], [-7.698, -1.402, 23.054]]}, "structure_relaxed_in_r2scan": {"lattice_angstrom": [[0.0, 6.662, 0.0], [-17.309, -3.331, 0.0], [5.615, 3.566, 37.859]], "species": ["Cu", "Cu", "Cu", "Cu", "Cu", "Cu", "Cu", "Cu", "Cu", "Cu", "Cu", "Cu", "Cu", "Cu", "Cu", "Cu", "Cu", "Cu", "Cu", "Cu", "Cu", "Si", "Si", "Cu", "Si", "Cu", "Si", "Si", "Si", "Zr", "Zr", "Si", "Zr", "Zr", "Si", "Zr", "Si", "Cu", "Cu", "Cu", "Zr", "Si", "Si", "Si", "Si", "Si", "Si", "Si", "Si", "Si", "Si", "Si", "Si", "Si", "Si", "Si", "Si", "Si", "Si", "Si", "Si", "Si", "Si", "Si", "Si", "Si", "Si", "Si", "Si", "Si", "Si", "Si", "Si", "Si", "Si", "Si", "Si", "Si", "Si", "Si", "Si", "Si", "Si", "Si", "Si", "Si", "Si", "Si", "Si", "Si", "Si", "Si", "Si", "Si", "Si", "Si", "Si", "Si", "Si", "Si", "Si", "Si", "Si", "Si", "Si", "Si", "Si", "Si", "Si", "Si", "Si", "Si", "Si", "Si", "Si", "Si", "Si", "Si", "Si", "Si", "Si", "Si", "Si", "Si", "Si", "Si", "Si", "Si", "Si", "Si", "Si", "Si", "Si", "Si", "Si", "Si", "Si", "Si", "Si", "Si", "Si", "Si", "Si", "Si", "Si", "Si", "Si", "Si", "Si", "Si", "Si", "Si", "Si", "Si", "Si", "Si", "Zr", "Si", "Si", "Si", "Si", "Si", "Si", "Si", "Si", "Si", "Si", "Zr", "Zr", "Zr", "Zr", "Zr", "Cu", "Cu", "Cu", "Cu", "Cu", "Cu", "Cu", "Cu", "Cu", "Cu", "Cu", "Cu", "Cu", "Cu", "Cu", "Cu", "Cu", "Cu", "Cu", "Cu", "Cu", "Cu", "Cu", "Cu", "Cu", "Zr", "Zr", "Zr", "Zr", "Zr", "Cu", "Cu", "Cu", "Cu", "Cu", "Cu", "Cu", "Cu", "Cu", "Cu", "Cu", "Cu", "Cu", "Cu", "Cu", "Cu", "Cu", "Cu", "Cu", "Cu", "Cu", "Cu", "Cu", "Cu", "Cu", "Zr", "Zr", "Zr", "Zr", "Zr", "Cu", "Cu", "Cu", "Cu", "Cu", "Cu", "Cu", "Cu", "Cu", "Cu", "Cu", "Cu", "Cu", "Cu", "Cu", "Cu", "Cu", "Cu", "Cu", "Cu", "Cu", "Cu", "Cu", "Cu", "Cu", "Zr", "Zr", "Zr", "Zr", "Zr"], "cartesian_positions_angstrom": [[-15.717, 2.52, -14.162], [-1.843, 2.76, -14.454], [-9.041, 2.525, -14.054], [-12.502, -0.806, -13.828], [-5.481, -0.816, -14.014], [-7.219, 4.213, -13.955], [-10.762, 0.89, -13.883], [-3.748, 1.002, -13.992], [-0.081, 4.186, -13.537], [-14.138, -2.495, -13.461], [-1.457, 0.604, -13.358], [-11.462, 3.339, -13.191], [-4.599, 3.35, -13.377], [-8.084, 0.016, -13.071], [-15.035, -0.032, -13.135], [-9.054, 4.257, -12.407], [-7.424, 2.399, -12.366], [-3.686, -0.939, -12.398], [-5.527, 0.919, -12.408], [-10.738, -0.793, -12.175], [-12.608, 1.071, -12.112], [0.188, 2.206, -12.148], [-14.698, 2.225, -12.02], [-16.796, -3.432, -12.127], [-1.501, 5.367, -12.103], [-2.116, 3.079, -12.161], [-12.692, 3.217, -10.745], [-4.112, 2.417, -11.087], [-8.452, -0.717, -10.722], [-10.091, 1.597, -11.195], [-5.997, 4.604, -11.232], [-12.38, -0.717, -10.459], [-15.198, -2.234, -10.251], [-17.163, 1.017, -10.313], [-8.31, 3.482, -10.343], [-1.668, 0.961, -10.336], [-4.332, 0.014, -10.427], [-10.562, -2.408, -10.386], [-14.476, 0.338, -10.604], [-2.858, 4.535, -10.284], [-6.708, 1.332, -10.082], [-17.17, -3.388, -8.445], [-13.381, 3.254, -8.331], [-1.813, 3.347, -8.443], [-5.761, 3.437, -8.414], [-11.624, -0.07, -8.28], [-15.316, -0.014, -8.391], [-9.624, 3.287, -8.267], [-7.775, -0.138, -8.161], [-3.75, 0.01, -8.155], [-9.677, 1.054, -7.478], [-15.316, -2.256, -7.465], [-13.476, 1.083, -7.439], [-11.539, 4.415, -7.434], [-3.774, 4.382, -7.501], [-5.722, 1.158, -7.448], [-1.755, 1.139, -7.478], [0.078, 4.406, -7.457], [-7.677, 4.341, -7.395], [-7.693, 4.442, -5.104], [-3.846, 4.442, -5.104], [-5.77, 1.11, -5.104], [0.0, 4.442, -5.104], [-1.923, 1.11, -5.104], [-13.462, 1.11, -5.104], [-15.386, -2.221, -5.104], [-9.616, 1.11, -5.104], [-11.539, 4.442, -5.104], [-5.77, 5.552, -4.318], [-1.923, 5.552, -4.318], [-3.846, 2.221, -4.318], [-15.386, 2.221, -4.318], [0.0, 2.221, -4.318], [-11.539, 2.221, -4.318], [-13.462, -1.11, -4.318], [-7.693, 2.221, -4.318], [-9.616, -1.11, -4.318], [-5.77, 5.552, -1.963], [-1.923, 5.552, -1.963], [-3.846, 2.221, -1.963], [-15.386, 2.221, -1.963], [0.0, 2.221, -1.963], [-11.539, 2.221, -1.963], [-13.462, -1.11, -1.963], [-7.693, 2.221, -1.963], [-9.616, -1.11, -1.963], [-3.846, 0.0, -1.178], [0.0, 6.662, -1.178], [-1.923, 3.331, -1.178], [-13.462, 3.331, -1.178], [-15.386, 0.0, -1.178], [-9.616, 3.331, -1.178], [-11.539, 0.0, -1.178], [-5.77, 3.331, -1.178], [-7.693, 0.0, -1.178], [-3.846, 0.0, 1.178], [0.0, 6.662, 1.178], [-1.923, 3.331, 1.178], [-13.462, 3.331, 1.178], [-15.386, 0.0, 1.178], [-9.616, 3.331, 1.178], [-11.539, 0.0, 1.178], [-5.77, 3.331, 1.178], [-7.693, 0.0, 1.178], [-1.923, 1.11, 1.963], [-15.386, -2.221, 1.963], [0.0, 4.442, 1.963], [-11.539, 4.442, 1.963], [-13.462, 1.11, 1.963], [-7.693, 4.442, 1.963], [-9.616, 1.11, 1.963], [-3.846, 4.442, 1.963], [-5.77, 1.11, 1.963], [-1.923, 1.11, 4.318], [-15.386, -2.221, 4.318], [0.0, 4.442, 4.318], [-11.539, 4.442, 4.318], [-13.462, 1.11, 4.318], [-7.693, 4.442, 4.318], [-9.616, 1.11, 4.318], [-3.846, 4.442, 4.318], [-5.77, 1.11, 4.318], [0.0, 2.221, 5.104], [-13.462, -1.11, 5.104], [-15.386, 2.221, 5.104], [-9.616, -1.11, 5.104], [-11.539, 2.221, 5.104], [-5.77, 5.552, 5.104], [-7.693, 2.221, 5.104], [-1.923, 5.552, 5.104], [-3.846, 2.221, 5.104], [-3.849, 2.237, 7.421], [0.004, 2.247, 7.419], [-1.921, 5.499, 7.413], [-5.805, 5.532, 7.456], [-13.455, -1.068, 7.479], [-15.366, 2.235, 7.478], [-9.597, -1.128, 7.481], [-11.476, 2.297, 7.513], [-7.681, 2.289, 7.528], [-3.856, -0.026, 8.087], [-0.02, 6.68, 8.114], [-11.486, 0.05, 8.201], [-7.71, 0.047, 8.224], [-15.411, 0.013, 8.269], [-13.448, 3.374, 8.274], [-1.923, 3.259, 8.259], [-5.713, 3.347, 8.343], [-9.566, 3.374, 8.494], [-0.586, 0.139, 10.365], [-3.693, 0.098, 10.404], [-2.235, 1.898, 10.612], [-11.408, 0.274, 10.531], [-13.59, 3.672, 10.626], [-7.601, 0.014, 10.568], [-15.605, -0.183, 10.613], [-2.295, 4.48, 10.699], [-5.169, 3.371, 10.702], [-9.451, 3.521, 11.049], [-13.437, -0.648, 11.317], [-5.558, 1.051, 11.306], [-15.843, -2.891, 11.461], [-6.994, 4.661, 11.604], [-11.974, 2.276, 11.611], [-17.03, 1.465, 11.545], [-9.489, 0.149, 12.161], [-2.022, 0.143, 12.582], [-0.263, 2.23, 12.427], [-11.43, -1.843, 12.548], [-7.534, 2.168, 12.597], [-14.577, 1.717, 12.758], [-4.386, 5.258, 12.781], [-10.112, 2.43, 13.268], [-3.081, 2.54, 13.163], [-8.79, 4.629, 13.318], [-1.696, 4.564, 13.449], [-6.872, -0.634, 13.563], [-17.162, 2.703, 13.566], [-12.026, 1.11, 13.626], [-5.073, 1.224, 13.616], [-13.73, -0.704, 13.626], [-15.372, -2.297, 13.651], [-9.416, 0.231, 14.517], [-16.278, 0.226, 14.631], [-13.005, 3.525, 14.659], [-5.945, 3.57, 14.648], [-2.686, 0.229, 14.74], [-10.384, 4.277, 15.134], [-1.6, 2.754, 15.136], [-8.545, 2.798, 15.168], [-3.414, 4.347, 15.221], [-6.885, 1.097, 15.248], [-11.975, -0.637, 15.256], [-17.23, -2.251, 15.27], [-5.149, -0.586, 15.329], [-15.506, 2.676, 15.339], [-13.751, 1.025, 15.349], [-14.64, -1.456, 16.185], [-11.173, 1.867, 16.201], [-4.291, 1.942, 16.205], [-0.799, 5.226, 16.198], [-7.707, -1.429, 16.19], [-10.254, -0.688, 16.94], [-6.892, 2.729, 17.016], [-17.274, -0.615, 16.999], [-13.756, 2.68, 17.036], [-3.399, -0.628, 17.016], [-12.006, -2.28, 16.983], [-8.597, 1.102, 16.957], [-1.711, 1.126, 16.974], [-15.51, 1.065, 17.039], [-5.118, 4.421, 17.031], [-12.886, 0.213, 17.863], [-9.427, 3.544, 17.836], [-2.54, 3.586, 17.853], [-16.389, -3.104, 17.871], [-6.0, 0.234, 17.868], [-12.008, 2.703, 18.74], [-8.568, -0.62, 18.716], [-1.67, 6.076, 18.72], [-15.513, -0.625, 18.726], [-5.145, 2.725, 18.751], [-10.297, 1.047, 18.692], [-6.853, 4.421, 18.76], [-17.257, 1.071, 18.737], [-13.734, -2.255, 18.71], [-3.424, 1.084, 18.747], [-14.63, 1.894, 19.545], [-11.131, -1.448, 19.548], [-4.282, 5.255, 19.603], [-0.823, 1.913, 19.586], [-7.723, 1.894, 19.609], [-10.258, 2.676, 20.428], [-6.903, -0.576, 20.474], [-17.254, 2.737, 20.406], [-13.728, -0.628, 20.397], [-3.405, 2.724, 20.448], [-11.983, 1.014, 20.423], [-8.565, 4.384, 20.486], [-1.695, 4.425, 20.426], [-15.504, -2.251, 20.389], [-5.175, 1.107, 20.474], [-12.853, 3.576, 21.121], [-9.424, 0.2, 21.249], [-2.541, 0.253, 21.295], [-16.393, 0.262, 21.244], [-6.007, 3.586, 21.314], [-12.062, -0.688, 22.264], [-8.586, 2.67, 22.304], [-1.662, 2.738, 22.17], [-15.509, 2.736, 22.086], [-5.156, -0.624, 22.148], [-10.353, 4.347, 22.17], [-6.889, 1.079, 22.318], [-17.235, -2.224, 22.123], [-13.75, 1.09, 22.058], [-3.424, 4.413, 22.171], [-14.66, -1.327, 22.905], [-11.093, 1.866, 22.919], [-4.303, 1.938, 22.979], [-0.826, 5.252, 22.946], [-7.673, -1.436, 23.015]]}}, {"contact_face": "(100)", "contact_strains_percent": [-2.4, -6.1], "area_angstrom2": 64.1, "formula": "Cu60Si71Zr18", "electron_barrier_eV": 0.26, "hole_barrier_eV": 0.85, "interface_energy_J_per_m2": 0.12, "depth_of_the_deepest_atom_whose_bonding_differs_from_the_bulks_angstrom": 4.0, "k_mesh": [4, 4, 1], "largest_force_eV_per_angstrom": 0.115, "relaxation_settled": true, "thickest_mixed_layer_angstrom": 2.4, "contact_atoms": 78, "contact_atoms_over_3.6_angstrom_from_the_semiconductors": 42, "structure_from_the_learned_potential": {"lattice_angstrom": [[0.0, 6.662, 0.0], [-9.616, -3.331, 0.0], [-3.545, 0.674, 37.797]], "species": ["Cu", "Cu", "Cu", "Cu", "Cu", "Cu", "Cu", "Cu", "Cu", "Cu", "Cu", "Cu", "Si", "Si", "Zr", "Cu", "Zr", "Si", "Cu", "Si", "Si", "Si", "Zr", "Zr", "Cu", "Si", "Si", "Si", "Si", "Si", "Si", "Si", "Si", "Si", "Si", "Si", "Si", "Si", "Si", "Si", "Si", "Si", "Si", "Si", "Si", "Si", "Si", "Si", "Si", "Si", "Si", "Si", "Si", "Si", "Si", "Si", "Si", "Si", "Si", "Si", "Si", "Si", "Si", "Si", "Si", "Si", "Si", "Si", "Si", "Si", "Si", "Si", "Si", "Si", "Si", "Si", "Si", "Si", "Si", "Si", "Si", "Si", "Si", "Si", "Si", "Zr", "Zr", "Zr", "Si", "Si", "Cu", "Si", "Zr", "Zr", "Si", "Cu", "Cu", "Cu", "Si", "Cu", "Cu", "Cu", "Cu", "Cu", "Cu", "Cu", "Cu", "Cu", "Cu", "Cu", "Zr", "Zr", "Zr", "Cu", "Cu", "Cu", "Cu", "Cu", "Cu", "Cu", "Cu", "Cu", "Cu", "Cu", "Cu", "Cu", "Cu", "Cu", "Zr", "Zr", "Zr", "Cu", "Cu", "Cu", "Cu", "Cu", "Cu", "Cu", "Cu", "Cu", "Cu", "Cu", "Cu", "Cu", "Cu", "Cu", "Zr", "Zr", "Zr"], "cartesian_positions_angstrom": [[-8.95, -1.96, -14.775], [-2.588, 4.723, -14.662], [-4.249, 3.022, -14.459], [-7.456, -0.214, -14.325], [-0.864, -0.329, -14.386], [-3.193, 0.562, -14.066], [-6.643, 4.021, -13.865], [-5.604, 1.164, -13.705], [-0.208, 3.91, -13.949], [-4.341, 5.132, -12.923], [-7.884, 1.734, -12.668], [-2.441, 3.112, -12.699], [-2.067, 5.628, -12.403], [-5.082, 2.988, -12.273], [-0.068, 1.353, -12.273], [-6.379, -0.541, -12.064], [-3.744, 0.796, -11.44], [-7.184, 3.928, -11.459], [-0.578, 4.157, -11.394], [-8.168, -0.077, -10.703], [-8.821, 2.572, -10.459], [-1.854, 2.398, -10.43], [-3.799, 4.294, -10.235], [-6.21, 1.703, -10.131], [-1.457, -0.072, -10.167], [-3.79, 0.084, -8.615], [-7.726, -0.002, -8.298], [-1.869, 3.306, -8.218], [-9.564, 3.278, -8.218], [-5.701, 3.428, -8.184], [-1.934, 1.068, -7.483], [-7.66, -2.197, -7.457], [-3.78, 4.541, -7.47], [-5.702, 1.105, -7.474], [-9.591, 1.096, -7.42], [-7.693, -2.221, -5.104], [-3.846, 4.442, -5.104], [-5.77, 1.11, -5.104], [0.0, 4.442, -5.104], [-1.923, 1.11, -5.104], [-5.77, -1.11, -4.318], [-1.923, 5.552, -4.318], [-3.846, 2.221, -4.318], [-7.693, 2.221, -4.318], [0.0, 2.221, -4.318], [-5.77, -1.11, -1.963], [-1.923, 5.552, -1.963], [-3.846, 2.221, -1.963], [-7.693, 2.221, -1.963], [0.0, 2.221, -1.963], [-3.846, 0.0, -1.178], [0.0, 6.662, -1.178], [-1.923, 3.331, -1.178], [-5.77, 3.331, -1.178], [-7.693, 0.0, -1.178], [-3.846, 0.0, 1.178], [0.0, 6.662, 1.178], [-1.923, 3.331, 1.178], [-5.77, 3.331, 1.178], [-7.693, 0.0, 1.178], [-1.923, 1.11, 1.963], [-7.693, -2.221, 1.963], [0.0, 4.442, 1.963], [-3.846, 4.442, 1.963], [-5.77, 1.11, 1.963], [-1.923, 1.11, 4.318], [-7.693, -2.221, 4.318], [0.0, 4.442, 4.318], [-3.846, 4.442, 4.318], [-5.77, 1.11, 4.318], [0.0, 2.221, 5.104], [-5.77, -1.11, 5.104], [-7.693, 2.221, 5.104], [-1.923, 5.552, 5.104], [-3.846, 2.221, 5.104], [-5.725, -1.221, 7.429], [-2.011, 5.603, 7.426], [-3.854, 2.138, 7.45], [-0.034, 2.145, 7.482], [-7.694, 2.107, 7.488], [-7.629, -0.172, 8.216], [-1.953, 3.377, 8.217], [-5.757, 3.253, 8.312], [-0.011, 6.551, 8.394], [-3.97, -0.047, 8.444], [-9.452, 0.426, 10.089], [-2.076, 5.597, 10.171], [-3.605, 2.196, 10.2], [-0.905, 1.37, 10.295], [-6.673, 1.323, 10.352], [-7.346, -1.089, 10.522], [-5.93, 3.814, 10.691], [-8.597, 3.083, 11.435], [-4.853, -0.34, 11.614], [-1.866, 3.225, 12.108], [-1.662, 0.79, 12.364], [-4.226, 3.776, 12.38], [-9.232, -1.114, 12.404], [-7.63, 0.488, 12.438], [-5.923, 2.207, 12.443], [-2.55, 5.403, 12.745], [-0.286, 4.585, 13.357], [-6.842, -2.034, 13.436], [-3.711, 1.368, 13.599], [-9.288, -2.894, 14.095], [-7.666, 2.158, 14.162], [-6.033, 0.451, 14.182], [-4.452, -1.207, 14.251], [-1.234, 2.169, 14.298], [-2.841, 3.78, 14.411], [-8.434, -0.398, 15.202], [-5.27, 2.985, 15.195], [-2.015, -0.333, 15.236], [-4.485, 0.474, 16.064], [-1.239, 3.774, 16.138], [-7.704, 3.799, 16.026], [-6.027, -1.195, 16.062], [-2.822, 2.125, 16.128], [-9.221, 2.123, 16.018], [-6.851, 1.303, 16.934], [-3.648, 4.642, 16.978], [-0.427, 1.303, 17.005], [-6.035, 3.788, 17.818], [-2.829, 0.458, 17.848], [-9.203, 0.485, 17.834], [-4.483, 2.124, 17.857], [-1.238, 5.482, 17.83], [-7.664, -1.196, 17.818], [-8.439, 2.969, 18.743], [-5.253, -0.365, 18.737], [-2.043, 2.965, 18.757], [-4.474, 3.803, 19.641], [-1.243, 0.456, 19.644], [-7.663, 0.468, 19.647], [-6.045, 2.154, 19.668], [-2.822, 5.471, 19.63], [-9.224, -1.195, 19.614], [-6.853, -2.009, 20.508], [-3.63, 1.286, 20.472], [-0.436, 4.637, 20.365], [-6.008, 0.462, 21.403], [-2.774, 3.819, 21.393], [-9.21, -2.863, 21.414], [-4.438, -1.186, 21.418], [-1.236, 2.146, 21.383], [-7.744, 2.098, 21.479], [-8.547, -0.31, 22.237], [-5.265, 2.952, 22.264], [-1.956, -0.438, 22.288]]}, "structure_relaxed_in_r2scan": {"lattice_angstrom": [[0.0, 6.662, 0.0], [-9.616, -3.331, 0.0], [-3.567, 0.692, 37.814]], "species": ["Cu", "Cu", "Cu", "Cu", "Cu", "Cu", "Cu", "Cu", "Cu", "Cu", "Cu", "Cu", "Si", "Si", "Zr", "Cu", "Zr", "Si", "Cu", "Si", "Si", "Si", "Zr", "Zr", "Cu", "Si", "Si", "Si", "Si", "Si", "Si", "Si", "Si", "Si", "Si", "Si", "Si", "Si", "Si", "Si", "Si", "Si", "Si", "Si", "Si", "Si", "Si", "Si", "Si", "Si", "Si", "Si", "Si", "Si", "Si", "Si", "Si", "Si", "Si", "Si", "Si", "Si", "Si", "Si", "Si", "Si", "Si", "Si", "Si", "Si", "Si", "Si", "Si", "Si", "Si", "Si", "Si", "Si", "Si", "Si", "Si", "Si", "Si", "Si", "Si", "Zr", "Zr", "Zr", "Si", "Si", "Cu", "Si", "Zr", "Zr", "Si", "Cu", "Cu", "Cu", "Si", "Cu", "Cu", "Cu", "Cu", "Cu", "Cu", "Cu", "Cu", "Cu", "Cu", "Cu", "Zr", "Zr", "Zr", "Cu", "Cu", "Cu", "Cu", "Cu", "Cu", "Cu", "Cu", "Cu", "Cu", "Cu", "Cu", "Cu", "Cu", "Cu", "Zr", "Zr", "Zr", "Cu", "Cu", "Cu", "Cu", "Cu", "Cu", "Cu", "Cu", "Cu", "Cu", "Cu", "Cu", "Cu", "Cu", "Cu", "Zr", "Zr", "Zr"], "cartesian_positions_angstrom": [[-8.935, -1.952, -14.762], [-2.567, 4.698, -14.693], [-4.225, 2.992, -14.469], [-7.438, -0.23, -14.304], [-0.829, -0.333, -14.41], [-3.158, 0.548, -14.071], [-6.624, 4.016, -13.839], [-5.57, 1.112, -13.691], [-0.194, 3.906, -13.953], [-4.314, 5.122, -12.945], [-7.846, 1.672, -12.657], [-2.413, 3.098, -12.72], [-2.037, 5.594, -12.489], [-5.042, 2.947, -12.296], [-0.013, 1.308, -12.248], [-6.331, -0.589, -12.021], [-3.661, 0.777, -11.431], [-7.103, 3.907, -11.439], [-0.528, 4.2, -11.438], [-8.168, -0.07, -10.701], [-8.721, 2.533, -10.409], [-1.84, 2.471, -10.455], [-3.902, 4.281, -10.249], [-6.127, 1.619, -10.122], [-1.364, -0.094, -10.242], [-3.819, 0.114, -8.64], [-7.762, 0.013, -8.29], [-1.924, 3.316, -8.228], [-9.591, 3.288, -8.21], [-5.741, 3.429, -8.196], [-1.971, 1.078, -7.472], [-7.686, -2.192, -7.45], [-3.82, 4.562, -7.466], [-5.74, 1.101, -7.458], [-9.636, 1.1, -7.42], [-7.693, -2.221, -5.104], [-3.846, 4.442, -5.104], [-5.77, 1.11, -5.104], [0.0, 4.442, -5.104], [-1.923, 1.11, -5.104], [-5.77, -1.11, -4.318], [-1.923, 5.552, -4.318], [-3.846, 2.221, -4.318], [-7.693, 2.221, -4.318], [0.0, 2.221, -4.318], [-5.77, -1.11, -1.963], [-1.923, 5.552, -1.963], [-3.846, 2.221, -1.963], [-7.693, 2.221, -1.963], [0.0, 2.221, -1.963], [-3.846, 0.0, -1.178], [0.0, 6.662, -1.178], [-1.923, 3.331, -1.178], [-5.77, 3.331, -1.178], [-7.693, 0.0, -1.178], [-3.846, 0.0, 1.178], [0.0, 6.662, 1.178], [-1.923, 3.331, 1.178], [-5.77, 3.331, 1.178], [-7.693, 0.0, 1.178], [-1.923, 1.11, 1.963], [-7.693, -2.221, 1.963], [0.0, 4.442, 1.963], [-3.846, 4.442, 1.963], [-5.77, 1.11, 1.963], [-1.923, 1.11, 4.318], [-7.693, -2.221, 4.318], [0.0, 4.442, 4.318], [-3.846, 4.442, 4.318], [-5.77, 1.11, 4.318], [0.0, 2.221, 5.104], [-5.77, -1.11, 5.104], [-7.693, 2.221, 5.104], [-1.923, 5.552, 5.104], [-3.846, 2.221, 5.104], [-5.702, -1.234, 7.434], [-2.02, 5.584, 7.43], [-3.829, 2.102, 7.438], [-0.042, 2.116, 7.474], [-7.69, 2.092, 7.499], [-7.616, -0.214, 8.214], [-1.957, 3.351, 8.264], [-5.743, 3.226, 8.307], [-0.024, 6.546, 8.433], [-3.963, -0.074, 8.489], [-9.42, 0.426, 10.083], [-2.072, 5.551, 10.176], [-3.675, 2.215, 10.194], [-1.002, 1.382, 10.273], [-6.666, 1.375, 10.346], [-7.325, -1.056, 10.575], [-5.925, 3.838, 10.676], [-8.603, 3.126, 11.348], [-4.846, -0.322, 11.562], [-1.877, 3.217, 12.102], [-1.623, 0.763, 12.374], [-4.234, 3.79, 12.371], [-9.222, -1.098, 12.396], [-7.663, 0.548, 12.431], [-5.919, 2.228, 12.444], [-2.585, 5.418, 12.754], [-0.316, 4.62, 13.333], [-6.831, -2.037, 13.424], [-3.687, 1.38, 13.585], [-9.296, -2.879, 14.072], [-7.672, 2.187, 14.13], [-6.044, 0.457, 14.153], [-4.47, -1.2, 14.243], [-1.229, 2.186, 14.277], [-2.861, 3.786, 14.418], [-8.418, -0.377, 15.205], [-5.288, 2.983, 15.217], [-2.018, -0.336, 15.258], [-4.497, 0.488, 16.048], [-1.244, 3.781, 16.129], [-7.72, 3.813, 16.022], [-6.029, -1.184, 16.061], [-2.816, 2.119, 16.11], [-9.211, 2.122, 15.996], [-6.854, 1.302, 16.944], [-3.645, 4.642, 16.964], [-0.435, 1.322, 16.975], [-6.029, 3.791, 17.807], [-2.821, 0.466, 17.842], [-9.198, 0.494, 17.823], [-4.48, 2.128, 17.855], [-1.244, 5.483, 17.816], [-7.678, -1.197, 17.814], [-8.446, 2.978, 18.723], [-5.258, -0.36, 18.741], [-2.04, 2.97, 18.767], [-4.472, 3.814, 19.65], [-1.247, 0.465, 19.66], [-7.671, 0.483, 19.652], [-6.041, 2.163, 19.676], [-2.813, 5.474, 19.629], [-9.211, -1.197, 19.626], [-6.846, -2.01, 20.551], [-3.628, 1.286, 20.462], [-0.433, 4.65, 20.375], [-5.994, 0.463, 21.4], [-2.744, 3.833, 21.398], [-9.202, -2.86, 21.418], [-4.428, -1.182, 21.414], [-1.243, 2.137, 21.402], [-7.735, 2.104, 21.486], [-8.556, -0.279, 22.223], [-5.237, 2.956, 22.242], [-1.962, -0.418, 22.274]]}}, {"contact_face": "(111)", "contact_strains_percent": [5.4, 5.4], "area_angstrom2": 89.7, "formula": "Cu69Si110Zr17", "electron_barrier_eV": 0.48, "hole_barrier_eV": 0.64, "interface_energy_J_per_m2": 0.28, "rough_electron_barriers_at_the_semiconductors_upper_and_lower_faces_from_the_field_in_its_middle_eV": [0.61, 0.35], "k_mesh": [4, 4, 1], "largest_force_eV_per_angstrom": 0.057, "relaxation_settled": true, "thickest_mixed_layer_angstrom": 3.3, "contact_atoms": 86, "contact_atoms_over_3.6_angstrom_from_the_semiconductors": 47, "structure_from_the_learned_potential": {"lattice_angstrom": [[-1.923, 9.993, 0.0], [-7.693, -6.662, 0.0], [-3.957, 1.147, 37.78]], "species": ["Cu", "Cu", "Cu", "Cu", "Cu", "Cu", "Cu", "Cu", "Cu", "Cu", "Cu", "Cu", "Cu", "Si", "Si", "Cu", "Si", "Cu", "Cu", "Si", "Cu", "Zr", "Zr", "Zr", "Zr", "Cu", "Si", "Cu", "Si", "Cu", "Si", "Si", "Si", "Cu", "Zr", "Si", "Si", "Si", "Si", "Si", "Si", "Si", "Si", "Si", "Si", "Si", "Si", "Si", "Si", "Si", "Si", "Si", "Si", "Si", "Si", "Si", "Si", "Si", "Si", "Si", "Si", "Si", "Si", "Si", "Si", "Si", "Si", "Si", "Si", "Si", "Si", "Si", "Si", "Si", "Si", "Si", "Si", "Si", "Si", "Si", "Si", "Si", "Si", "Si", "Si", "Si", "Si", "Si", "Si", "Si", "Si", "Si", "Si", "Si", "Si", "Si", "Si", "Si", "Si", "Si", "Si", "Si", "Si", "Si", "Si", "Si", "Si", "Si", "Si", "Si", "Si", "Si", "Si", "Si", "Si", "Si", "Si", "Si", "Si", "Si", "Si", "Si", "Si", "Si", "Si", "Si", "Si", "Si", "Si", "Si", "Si", "Si", "Si", "Si", "Si", "Si", "Cu", "Cu", "Cu", "Cu", "Cu", "Cu", "Cu", "Cu", "Zr", "Zr", "Zr", "Zr", "Cu", "Cu", "Cu", "Cu", "Cu", "Cu", "Cu", "Cu", "Cu", "Cu", "Cu", "Cu", "Cu", "Cu", "Cu", "Cu", "Cu", "Cu", "Cu", "Cu", "Zr", "Zr", "Zr", "Zr", "Cu", "Cu", "Cu", "Cu", "Cu", "Cu", "Cu", "Cu", "Cu", "Cu", "Cu", "Cu", "Cu", "Cu", "Cu", "Cu", "Cu", "Cu", "Cu", "Cu", "Zr", "Zr", "Zr", "Zr"], "cartesian_positions_angstrom": [[-6.304, 0.378, -15.138], [-7.374, -3.765, -15.003], [-5.097, 7.339, -14.785], [-3.784, -0.296, -14.942], [-4.292, 2.091, -14.869], [-2.208, 3.434, -14.933], [-8.861, 3.845, -14.833], [-8.07, -1.273, -14.839], [-8.557, 1.285, -14.834], [-4.642, 4.529, -14.719], [-6.977, 5.556, -14.701], [-1.36, -0.873, -14.74], [-5.535, -1.79, -13.781], [-1.594, 1.414, -13.848], [-2.614, 5.209, -13.607], [-6.421, 3.031, -13.329], [-5.269, 0.757, -13.111], [-2.797, 7.425, -13.063], [-7.572, 0.205, -12.79], [-8.859, 2.458, -12.782], [-6.313, -5.193, -12.67], [-7.853, -2.877, -12.505], [-5.356, 6.041, -12.416], [-3.659, 2.962, -12.304], [-3.028, -0.704, -12.313], [-1.051, 1.383, -11.586], [-5.473, -1.718, -11.457], [-2.281, 5.44, -11.342], [-5.917, 3.895, -10.807], [-8.892, 1.016, -10.814], [-5.644, -4.113, -10.643], [-7.627, -0.941, -10.638], [-3.659, 7.214, -10.588], [-8.275, 3.43, -10.597], [-5.797, 1.128, -10.444], [-0.917, -0.571, -10.379], [-1.81, 3.296, -10.353], [-3.085, 1.132, -10.32], [-5.761, 3.396, -8.382], [-7.698, -0.031, -8.356], [-5.736, -3.423, -8.341], [-3.836, 0.105, -8.266], [-3.849, 6.705, -8.272], [-1.972, 9.931, -8.222], [-1.865, 3.379, -8.076], [-3.861, -2.195, -7.527], [-5.797, 1.168, -7.519], [-7.695, 4.398, -7.47], [-7.587, -2.224, -7.458], [-3.852, 4.473, -7.476], [-1.917, 7.727, -7.442], [-1.91, 1.148, -7.399], [-7.693, -2.221, -5.104], [-1.923, 7.773, -5.104], [-5.77, 1.11, -5.104], [-7.693, 4.442, -5.104], [-1.923, 1.11, -5.104], [-3.846, 4.442, -5.104], [-3.846, -2.221, -5.104], [-5.77, -1.11, -4.318], [-7.693, 2.221, -4.318], [-3.846, 2.221, -4.318], [-5.77, 5.552, -4.318], [-7.693, -4.442, -4.318], [-1.923, 5.552, -4.318], [-1.923, -1.11, -4.318], [-5.77, -1.11, -1.963], [-7.693, 2.221, -1.963], [-3.846, 2.221, -1.963], [-5.77, 5.552, -1.963], [-7.693, -4.442, -1.963], [-1.923, 5.552, -1.963], [-1.923, -1.11, -1.963], [-3.846, 0.0, -1.178], [-5.77, 3.331, -1.178], [-1.923, 3.331, -1.178], [-3.846, 6.662, -1.178], [-5.77, -3.331, -1.178], [-7.693, 0.0, -1.178], [-1.923, 9.993, -1.178], [-3.846, 0.0, 1.178], [-5.77, 3.331, 1.178], [-1.923, 3.331, 1.178], [-3.846, 6.662, 1.178], [-5.77, -3.331, 1.178], [-7.693, 0.0, 1.178], [-1.923, 9.993, 1.178], [-1.923, 1.11, 1.963], [-3.846, 4.442, 1.963], [-7.693, -2.221, 1.963], [-1.923, 7.773, 1.963], [-3.846, -2.221, 1.963], [-5.77, 1.11, 1.963], [-7.693, 4.442, 1.963], [-1.923, 1.11, 4.318], [-3.846, 4.442, 4.318], [-7.693, -2.221, 4.318], [-1.923, 7.773, 4.318], [-3.846, -2.221, 4.318], [-5.77, 1.11, 4.318], [-7.693, 4.442, 4.318], [-7.693, -4.442, 5.104], [-1.923, 5.552, 5.104], [-5.77, -1.11, 5.104], [-7.693, 2.221, 5.104], [-1.923, -1.11, 5.104], [-3.846, 2.221, 5.104], [-5.77, 5.552, 5.104], [-3.843, 2.224, 7.449], [-1.926, 5.554, 7.459], [-5.778, -1.122, 7.466], [-7.726, 2.209, 7.463], [-1.926, -1.122, 7.466], [-5.775, 5.537, 7.468], [-7.682, -4.429, 7.482], [-5.785, 3.294, 8.203], [-3.852, 0.004, 8.216], [-1.928, 3.342, 8.235], [-7.696, -0.007, 8.253], [-3.854, 6.646, 8.246], [-0.027, 0.007, 8.265], [-5.748, -3.326, 8.294], [-5.795, 3.263, 10.546], [-3.862, 0.033, 10.572], [-1.931, 3.413, 10.596], [-7.723, -0.01, 10.627], [-3.845, 6.625, 10.619], [-0.088, 0.018, 10.647], [-5.73, -3.307, 10.692], [-7.705, 4.395, 11.312], [-2.026, 1.232, 11.43], [-1.96, 7.762, 11.427], [-3.92, 4.392, 11.437], [-7.682, -2.202, 11.486], [-3.724, -2.144, 11.473], [-5.798, 1.041, 11.492], [-6.759, -0.532, 13.141], [-2.887, 3.017, 13.14], [-5.673, 2.698, 13.144], [-3.707, 8.018, 13.187], [-1.837, 5.863, 13.198], [-4.996, -2.651, 13.285], [-0.797, 0.731, 13.292], [-7.676, 4.736, 13.501], [-3.813, 0.161, 13.532], [-8.569, 2.006, 13.868], [-4.808, 5.294, 13.948], [-7.676, -3.12, 14.098], [-6.175, 1.05, 15.118], [-3.334, -2.209, 15.227], [-1.972, 1.865, 15.203], [-2.398, 4.396, 15.208], [-4.275, 2.718, 15.198], [-2.852, 6.915, 15.268], [-8.127, -0.532, 15.25], [-1.421, -0.619, 15.259], [-5.732, -1.39, 15.266], [-6.64, 3.583, 15.35], [-7.185, -5.637, 15.406], [-5.265, -3.912, 15.417], [-3.812, 0.225, 16.583], [-7.612, -3.102, 16.855], [-4.771, 5.268, 16.743], [-8.673, 1.88, 16.687], [-5.671, 2.354, 17.117], [-1.869, 5.735, 17.136], [-4.752, -2.465, 17.207], [-1.037, 0.829, 17.178], [-3.831, 8.013, 17.67], [-7.652, 4.69, 17.748], [-2.838, 3.014, 17.643], [-6.689, -0.332, 17.652], [-4.282, -1.154, 19.151], [-0.441, 2.19, 19.134], [-5.233, 3.861, 18.968], [-1.411, 7.19, 19.002], [-4.716, 1.269, 18.997], [-0.89, 4.635, 19.076], [-5.732, 6.345, 19.118], [-1.906, 9.676, 19.025], [-2.388, 0.496, 19.126], [-6.217, -2.824, 19.143], [-3.354, 5.506, 19.03], [-7.217, 2.156, 18.946], [-3.979, 7.993, 20.538], [-7.709, 4.698, 20.625], [-2.748, 2.94, 20.545], [-6.678, -0.351, 20.558], [-3.844, 0.25, 21.037], [-7.613, -3.094, 21.096], [-4.767, 5.184, 20.948], [-8.612, 1.938, 20.883], [-1.854, 5.743, 21.354], [-5.718, 2.402, 21.229], [-0.922, 0.815, 21.489], [-4.839, -2.504, 21.607]]}, "structure_relaxed_in_r2scan": {"lattice_angstrom": [[-1.923, 9.993, 0.0], [-7.693, -6.662, 0.0], [-3.93, 1.154, 37.787]], "species": ["Cu", "Cu", "Cu", "Cu", "Cu", "Cu", "Cu", "Cu", "Cu", "Cu", "Cu", "Cu", "Cu", "Si", "Si", "Cu", "Si", "Cu", "Cu", "Si", "Cu", "Zr", "Zr", "Zr", "Zr", "Cu", "Si", "Cu", "Si", "Cu", "Si", "Si", "Si", "Cu", "Zr", "Si", "Si", "Si", "Si", "Si", "Si", "Si", "Si", "Si", "Si", "Si", "Si", "Si", "Si", "Si", "Si", "Si", "Si", "Si", "Si", "Si", "Si", "Si", "Si", "Si", "Si", "Si", "Si", "Si", "Si", "Si", "Si", "Si", "Si", "Si", "Si", "Si", "Si", "Si", "Si", "Si", "Si", "Si", "Si", "Si", "Si", "Si", "Si", "Si", "Si", "Si", "Si", "Si", "Si", "Si", "Si", "Si", "Si", "Si", "Si", "Si", "Si", "Si", "Si", "Si", "Si", "Si", "Si", "Si", "Si", "Si", "Si", "Si", "Si", "Si", "Si", "Si", "Si", "Si", "Si", "Si", "Si", "Si", "Si", "Si", "Si", "Si", "Si", "Si", "Si", "Si", "Si", "Si", "Si", "Si", "Si", "Si", "Si", "Si", "Si", "Si", "Cu", "Cu", "Cu", "Cu", "Cu", "Cu", "Cu", "Cu", "Zr", "Zr", "Zr", "Zr", "Cu", "Cu", "Cu", "Cu", "Cu", "Cu", "Cu", "Cu", "Cu", "Cu", "Cu", "Cu", "Cu", "Cu", "Cu", "Cu", "Cu", "Cu", "Cu", "Cu", "Zr", "Zr", "Zr", "Zr", "Cu", "Cu", "Cu", "Cu", "Cu", "Cu", "Cu", "Cu", "Cu", "Cu", "Cu", "Cu", "Cu", "Cu", "Cu", "Cu", "Cu", "Cu", "Cu", "Cu", "Zr", "Zr", "Zr", "Zr"], "cartesian_positions_angstrom": [[-6.327, 0.392, -15.123], [-7.375, -3.762, -15.008], [-5.094, 7.333, -14.802], [-3.817, -0.322, -14.968], [-4.352, 2.107, -14.934], [-2.221, 3.389, -14.905], [-8.844, 3.83, -14.935], [-8.111, -1.266, -14.843], [-8.57, 1.269, -14.859], [-4.71, 4.504, -14.745], [-6.982, 5.556, -14.714], [-1.376, -0.862, -14.731], [-5.594, -1.73, -13.765], [-1.378, 1.424, -13.79], [-2.706, 5.182, -13.629], [-6.593, 2.981, -13.498], [-5.229, 0.779, -13.138], [-2.85, 7.378, -13.13], [-7.542, 0.228, -12.82], [-9.072, 2.497, -12.884], [-6.454, -5.146, -12.768], [-7.887, -2.841, -12.514], [-5.386, 6.055, -12.421], [-3.688, 2.966, -12.314], [-3.005, -0.696, -12.318], [-1.053, 1.378, -11.503], [-5.441, -1.745, -11.439], [-2.367, 5.432, -11.35], [-5.874, 3.876, -10.762], [-8.936, 0.993, -10.954], [-5.658, -4.168, -10.695], [-7.631, -0.923, -10.669], [-3.682, 7.235, -10.593], [-8.189, 3.363, -10.807], [-5.748, 1.07, -10.443], [-0.836, -0.603, -10.365], [-1.801, 3.321, -10.368], [-3.085, 1.176, -10.316], [-5.748, 3.4, -8.37], [-7.692, -0.044, -8.367], [-5.748, -3.442, -8.382], [-3.811, 0.102, -8.272], [-3.838, 6.724, -8.273], [-1.97, 9.947, -8.197], [-1.876, 3.395, -8.088], [-3.867, -2.204, -7.54], [-5.782, 1.161, -7.511], [-7.687, 4.398, -7.464], [-7.583, -2.228, -7.46], [-3.851, 4.489, -7.469], [-1.899, 7.731, -7.437], [-1.908, 1.163, -7.388], [-7.693, -2.221, -5.104], [-1.923, 7.773, -5.104], [-5.77, 1.11, -5.104], [-7.693, 4.442, -5.104], [-1.923, 1.11, -5.104], [-3.846, 4.442, -5.104], [-3.846, -2.221, -5.104], [-5.77, -1.11, -4.318], [-7.693, 2.221, -4.318], [-3.846, 2.221, -4.318], [-5.77, 5.552, -4.318], [-7.693, -4.442, -4.318], [-1.923, 5.552, -4.318], [-1.923, -1.11, -4.318], [-5.77, -1.11, -1.963], [-7.693, 2.221, -1.963], [-3.846, 2.221, -1.963], [-5.77, 5.552, -1.963], [-7.693, -4.442, -1.963], [-1.923, 5.552, -1.963], [-1.923, -1.11, -1.963], [-3.846, 0.0, -1.178], [-5.77, 3.331, -1.178], [-1.923, 3.331, -1.178], [-3.846, 6.662, -1.178], [-5.77, -3.331, -1.178], [-7.693, 0.0, -1.178], [-1.923, 9.993, -1.178], [-3.846, 0.0, 1.178], [-5.77, 3.331, 1.178], [-1.923, 3.331, 1.178], [-3.846, 6.662, 1.178], [-5.77, -3.331, 1.178], [-7.693, 0.0, 1.178], [-1.923, 9.993, 1.178], [-1.923, 1.11, 1.963], [-3.846, 4.442, 1.963], [-7.693, -2.221, 1.963], [-1.923, 7.773, 1.963], [-3.846, -2.221, 1.963], [-5.77, 1.11, 1.963], [-7.693, 4.442, 1.963], [-1.923, 1.11, 4.318], [-3.846, 4.442, 4.318], [-7.693, -2.221, 4.318], [-1.923, 7.773, 4.318], [-3.846, -2.221, 4.318], [-5.77, 1.11, 4.318], [-7.693, 4.442, 4.318], [-7.693, -4.442, 5.104], [-1.923, 5.552, 5.104], [-5.77, -1.11, 5.104], [-7.693, 2.221, 5.104], [-1.923, -1.11, 5.104], [-3.846, 2.221, 5.104], [-5.77, 5.552, 5.104], [-3.834, 2.249, 7.448], [-1.917, 5.575, 7.45], [-5.768, -1.09, 7.452], [-7.708, 2.242, 7.47], [-1.917, -1.094, 7.456], [-5.76, 5.562, 7.472], [-7.679, -4.406, 7.48], [-5.764, 3.322, 8.235], [-3.842, 0.028, 8.193], [-1.92, 3.369, 8.242], [-7.69, 0.018, 8.236], [-3.833, 6.68, 8.239], [-0.019, 0.036, 8.267], [-5.736, -3.292, 8.27], [-5.75, 3.319, 10.594], [-3.841, 0.065, 10.541], [-1.914, 3.453, 10.603], [-7.709, 0.031, 10.597], [-3.801, 6.692, 10.603], [-0.05, 0.064, 10.647], [-5.708, -3.241, 10.648], [-7.67, 4.476, 11.286], [-2.026, 1.265, 11.431], [-1.918, 7.819, 11.49], [-3.87, 4.48, 11.484], [-7.656, -2.158, 11.503], [-3.697, -2.093, 11.453], [-5.772, 1.047, 11.466], [-6.756, -0.466, 13.2], [-2.869, 2.989, 13.18], [-5.778, 2.559, 13.235], [-3.774, 7.922, 13.235], [-1.882, 5.821, 13.258], [-4.934, -2.673, 13.291], [-0.83, 0.683, 13.296], [-7.69, 4.615, 13.517], [-3.834, 0.143, 13.63], [-8.701, 1.884, 14.069], [-4.792, 5.11, 14.073], [-7.626, -3.098, 14.12], [-6.209, 1.0, 15.229], [-3.349, -2.297, 15.276], [-1.948, 1.858, 15.235], [-2.375, 4.334, 15.263], [-4.271, 2.625, 15.215], [-2.922, 6.841, 15.334], [-8.136, -0.582, 15.302], [-1.492, -0.65, 15.278], [-5.723, -1.418, 15.276], [-6.693, 3.516, 15.403], [-7.21, -5.664, 15.416], [-5.282, -3.964, 15.401], [-3.828, 0.192, 16.624], [-7.668, -3.106, 16.858], [-4.776, 5.268, 16.815], [-8.677, 1.821, 16.794], [-5.658, 2.345, 17.147], [-1.88, 5.697, 17.167], [-4.792, -2.522, 17.209], [-1.06, 0.796, 17.179], [-3.866, 7.996, 17.735], [-7.675, 4.668, 17.774], [-2.876, 2.973, 17.708], [-6.69, -0.39, 17.734], [-4.3, -1.185, 19.132], [-0.454, 2.182, 19.108], [-5.261, 3.849, 19.007], [-1.425, 7.161, 19.022], [-4.744, 1.248, 19.031], [-0.906, 4.616, 19.104], [-5.749, 6.317, 19.119], [-1.912, 9.646, 19.001], [-2.422, 0.471, 19.107], [-6.239, -2.861, 19.148], [-3.364, 5.482, 19.056], [-7.208, 2.14, 18.964], [-3.975, 7.956, 20.58], [-7.687, 4.637, 20.643], [-2.738, 2.97, 20.553], [-6.658, -0.319, 20.599], [-3.868, 0.192, 21.03], [-7.622, -3.099, 21.094], [-4.779, 5.183, 20.969], [-8.626, 1.913, 20.868], [-1.878, 5.731, 21.372], [-5.724, 2.375, 21.269], [-0.941, 0.789, 21.383], [-4.821, -2.558, 21.565]]}}], "notes_on_the_results": {"notes": ["the chemical potentials given are in the middle of the range that the two crystals allow; the search could add or remove atoms at those, as if from a reservoir, and the interface energy includes what that gained; had the two crystals been their only source, with pure elements left over, the same cells would give about 0.5 J/m², or less if those elements reacted in turn", "in all of its cells the two crystals have mixed, so the interface isn't abrupt: the barrier there is that of the mixed layer found, and not of the contact's own crystal and face, and the interface energy includes the heat of that reaction, as far as this thin cell and short search let it go"]}, "run_times": ["structure search with the learned potential PET-MAD, 4 runs (149 to 262 atoms): 932 to 1,652 s each on 16 vCPUs (AMD EPYC).", "r²SCAN relaxation in our DFT code (262 atoms): 569 s on 60 vCPUs (AMD EPYC).", "r²SCAN single point in our DFT code (262 atoms): 550 s on 60 vCPUs (AMD EPYC).", "r²SCAN relaxation in our DFT code, 2 runs (149 to 196 atoms): 111 to 316 s each on 16 vCPUs (AMD EPYC).", "r²SCAN single point in our DFT code (149 atoms): 336 s on 16 vCPUs (AMD EPYC).", "r²SCAN single point in our DFT code (196 atoms): 640 s on 60 vCPUs (Intel Xeon)."]}